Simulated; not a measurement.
{"formula": "Na2PdO3", "space_group": "C2/m", "property": "electric field gradients and quadrupole couplings", "method": {"name": "r²SCAN", "program": "dft", "known_error": "In our tests on 74 crystals, 83 quadrupole couplings of various elements lay typically 10% from the measured ones, and within 25% four times in five, though small ones can be far off."}, "notes": ["The gradients are for atoms at rest. Vzz is the tensor's principal value of largest size. A coupling is the size of eQVzz/h, for the isotope's tabulated quadrupole moment Q (Stone, IAEA, INDC(NDS)-0833, 2021). A site's number counts its element's sites in the structure's order.", "The remaining notes are on the crystal's structure and ground state.", "In our tests on compounds of Rh, Ir, Pd, Pt or Au with oxygen or a halogen, the gap in r²SCAN was typically 30 to 50% narrower than HSE06's, which may itself be too wide."], "structure": {"cell": {"a": 5.374, "b": 9.307, "c": 5.589, "beta": 108.99}, "sites": [["Na", "2a", 0, 0, 0], ["Na", "2d", 0, 0.5, 0.5], ["Na", "4g", 0, 0.3411, 0], ["Pd", "4h", 0, 0.167, 0.5], ["O", "4i", 0.2089, 0, 0.7098], ["O", "8j", 0.2478, 0.1817, 0.2905]], "relaxed_in": "r²SCAN", "starting_structure": "a calculated one from the Open Quantum Materials Database"}, "values": {"sites": {"Na1": {"Vzz_1e21_V_per_m2": -2.13, "asymmetry": 0.05, "Vzz_axis": "towards a neighbouring O", "isotope": "23Na", "quadrupole_coupling_size_MHz": 5.35, "highest_NQR_line_MHz": 2.68}, "Na2": {"Vzz_1e21_V_per_m2": 1.03, "asymmetry": 0.02, "Vzz_axis": "at 60° to its shortest bond (to O)", "isotope": "23Na", "quadrupole_coupling_size_MHz": 2.59, "highest_NQR_line_MHz": 1.3}, "Na3": {"Vzz_1e21_V_per_m2": -1.33, "asymmetry": 0.69, "Vzz_axis": "at 41° to its shortest bond (to O)", "isotope": "23Na", "quadrupole_coupling_size_MHz": 3.34, "highest_NQR_line_MHz": 1.79}, "Pd": {"Vzz_1e21_V_per_m2": null}, "O1": {"Vzz_1e21_V_per_m2": -14.2, "asymmetry": 0.39, "isotope": "17O", "quadrupole_coupling_size_MHz": 8.77, "highest_NQR_line_MHz": 2.56}, "O2": {"Vzz_1e21_V_per_m2": -14.6, "asymmetry": 0.39, "isotope": "17O", "quadrupole_coupling_size_MHz": 9.06, "highest_NQR_line_MHz": 2.64}}}, "ground_state": {"method": "r²SCAN", "program": "dft", "energy_above_hull_meV_per_atom": 0, "magnetic_order": "none"}, "notes_on_the_results": {"notes": ["In 10²¹ V/m², Vzz comes out as +0.39 (asymmetry 0.55) at Pd. That isn't given as a value, since it's what is left of large parts that cancel, on which our codes have disagreed."]}, "run_times": {"this_property": ["r²SCAN single point with electric field gradients (12 atoms, 288 k-points): 16 s on 4 vCPUs (AMD EPYC)."]}}